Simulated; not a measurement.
{"property": "core-level binding energies and their shifts (XPS)", "surface": "amorphous Al₂O₃ with 7.2 OH per nm²", "species": "CF2 (difluorocarbene), adsorbed whole. Its C is bonded to 1 Al and 1 O of the surface. Within the slab 1 Al–O bond opened and 1 Al–O bond formed.", "structure_from": "r²SCAN+rVV10 in our DFT code relaxed it, after a search with a learned potential. It's the lowest structure found in which the adsorbate stays whole, but the search also met a lower product of a reaction. In that functional it lies at -1.29 eV from the clean slab and the free adsorbate.", "series": ["Core levels after adsorption of CFx on amorphous Al₂O₃ with 7.2 OH per nm², changing the number of F", "Core levels after adsorption of CF2 on hydroxylated amorphous oxides, changing the oxide", "Core levels after adsorption of CF2 on hydroxylated Al₂O₃, changing its form and face", "Core levels after adsorption of CF2 on amorphous Al₂O₃, changing how the surface is ended"], "slab": "The slab was cut from a glass that the learned potential PET-MAD-S 1.6 quenched from the melt, and that r²SCAN+rVV10 relaxed to zero stress. Its lower part is held, and carries three split water molecules. That potential placed the water, and annealed the slab, and r²SCAN+rVV10 then chose among several forms. Here its cell has 36 Al, 61 O, 14 H, C and 2 F in all, on 1.11 nm², which makes 0.90 of the added species per nm². This is one patch of 1.1 nm² of one glass, whose sites differ from each other and from other patches'. The clean face is metastable, as a rearranged form of a slab of 111 atoms lies about 1.0 eV lower in r²SCAN+rVV10.", "definition": "A binding energy is the energy that takes one electron out of that atom's core shell, with the other electrons relaxed and the nuclei held, as in the main line of an X-ray photoelectron spectrum (XPS). It counts from the clean face's vacuum level, with the substrate's own lines held where they are on the clean face, as spectra are aligned in practice. A measured spectrum counts from the sample's Fermi level, and so lies several eV lower, so it's the distances between the lines here, the substrate's included, that compare with one. A shift is this line less the other, so that a positive one is a higher binding energy. Its initial-state part is the change in the depth of the shell's Kohn–Sham level without a hole, and its final-state part is the rest, which is negative where the hole is better screened. Satellites, multiplets and vibrations are left out.", "method": "Plane-wave PAW DFT in VASP 6.6.1, in r²SCAN, HSE06 and PBEsol, all on that one structure, with a cutoff of 450 eV, real-space projectors, Gaussian smearing of 0.05 eV, the Γ point, and the Coulomb kernel cut off across the vacuum. The PAW files are Al_GW, O, H, C and F. Each energy is the difference of two self-consistent total energies, with and without the hole (ΔSCF). The hole is spherical and has no spin, and the rest of the core is frozen. The runs have no spin. The electron leaves the slab. Our own classical correction turns the thin slab, with a hole in every cell, into a thick solid with one hole. It treats the hole as a charge in a layered dielectric (after Komsa and Pasquarello, Phys. Rev. Lett. 110, 095505, 2013), whose permittivity is the slab's own answer to a field in r²SCAN. With a hole the bands' fillings are held, with few or no empty bands, so VASP's warnings of too few bands and of their order are expected. The energy is minimised until a step gains under 3 meV, or for at most 16 steps (twice, if those still gain over 30), in PBEsol from the ground state's orbitals, and then in each other functional from the last one's. That aims at the state which grows out of the ground state, though where the hole pulls an empty level down, electrons can drift into it. Charges are Bader's, from critic2, and count the hole's own. They're only a rough guide to a shift, since a hole makes its atom's basin swell, and the border between two atoms of one element moves easily. So a species' gain of Bader electrons overstates what the hole draws from the slab, most of all where its atom is bonded to the surface. A bond here is a distance within about 0.4 Å of the sum of two covalent radii.", "scale": "The calculation gives only differences, so each functional is made to match one measured line of each element, which no shift depends on: C 1s at 290.84 eV in CH4 gas (as given by Wang and Chong, 2025); F 1s at 694.31 eV in HF gas (as given by Beach, 1985); Al 2p3/2 at 72.7 eV from the Fermi level in aluminium (as given by Preobrajenski et al., 2021), with HSE06 made to match r²SCAN on AlCl3 gas instead; O 1s at 539.9 eV in H2O gas (as given by Ozaki et al., 2016). ", "known_errors": "Our lab check was on OH, water and small molecules on oxides, half of them on TiO₂. r²SCAN missed 14 measured shifts between two lines of one element in one sample by 0.30 eV on average, or 11% of their mean size (HSE06 by 0.31 eV and PBEsol by 0.29 eV), and by 1.1 at most, and had the right sign in 14 of the 14 of 0.2 eV or more. It missed 4 distances between lines of unlike elements by 0.34 eV on average, or 0.16% (HSE06 by 0.26 eV and PBEsol by 0.53 eV), and by 0.5 at most. That met our own marks. It had no case like this one, with such a species on this sort of substrate, so these values' errors may be larger. The scale of Al is set in a metallic crystal, and carries over to other materials less well. On such scales r²SCAN's binding energies of gases were off from measurements by -0.1 to +0.1 eV for Sn, -1.2 to -0.3 eV for Ti, -1.1 to -0.3 eV for Cr, +0.3 to +0.4 eV for Fe and +0.2 to +0.9 eV for Co (at most 0.3%), and no other element was tested. A distance between such a line and another element's has that error too, and shifts between like compounds should be surer. On the molecules by which we chose the PAW files, r²SCAN's shifts differed on average from those of all-electron PySCF, whose whole core relaxes, by 0.05 eV for C (1%; 10 molecules; 0.03 eV in the final-state part alone), 0.03 eV for F (3%; 8 molecules; 0.01 eV in the final-state part alone), 0.15 eV for Al (6%; 6 molecules; 0.09 eV in the final-state part alone) and 0.03 eV for O (2%; 8 molecules; 0.05 eV in the final-state part alone). In tests on a few insulators and semiconductors, a line moved by 0.03 eV on average and 0.16 at most with the holes twice as far apart, at the same coverage (21 holes, in PBEsol); by 0.03 eV on average and 0.10 at most with a thicker slab (9 holes, in PBEsol); by 0.01 eV on average and 0.08 at most with a finer k-mesh (15 holes, in PBEsol); by 0.03 eV on average and 0.13 at most with a cutoff of 600 eV and exact projectors (9 holes, in r²SCAN). Between our thin slabs of one compound, the distance of the substrate's own lines from each other varies by up to about 0.4 eV (0.7 in SrTiO₃). No shift of a surface species from a free molecule was checked against measurements, and such a one also has the error of the face's vacuum level. The lines are for this coverage, and include the field of the species in the other cells. In three PBEsol tests outside metals, a quarter of the coverage moved a line by 0.14 to 0.37 eV, or 14 to 27% of the species' change to the vacuum level. A line also depends on its structure: bonds 0.02 Å shorter moved one molecule's Hf 4f by 0.22 eV.", "substrate": {"about": "Its own lines are of a hole on one atom near the clean slab's middle, which is only 5 Å under its outermost atoms, moved by their initial-state shifts to the mean of that element's atoms there.", "binding_energy_eV": {"Al 2p3/2": {"r²SCAN": 79.2, "HSE06": 79.16, "PBEsol": 78.93}, "O 1s": {"r²SCAN": 536.03, "HSE06": 535.99, "PBEsol": 536.04}}, "standard_deviation_of_those_atoms'_levels_in_r²SCAN_eV": {"Al": 0.38, "O": 0.44}, "electronic_permittivity_in_the_slab's_middle_in_r²SCAN": 2.8, "change_of_the_vacuum_level_from_the_clean_face's_in_r²SCAN_eV": 0.27}, "lines": [{"line": "C 1s", "atom": "C1", "which_is": "C in CF2, bonded to 2 F, and to O and Al of the surface", "atoms_like_it_with_itself": 1, "bond_lengths_ang": {"F": [1.39, 1.4], "surface O": [1.37], "surface Al": [2.0]}, "height_over_the_clean_face's_outermost_heavy_atom_ang": -0.7, "binding_energy_eV": {"r²SCAN": 294.25, "HSE06": 294.49, "PBEsol": 294.17}, "shifts": [{"from": "free CF2's C bonded to 2 F", "eV": {"r²SCAN": -3.95, "HSE06": -4.08, "PBEsol": -3.95}, "initial-state_part_in_r²SCAN_eV": -1.36, "final-state_part_in_r²SCAN_eV": -2.59}], "in_r²SCAN": {"bader_charge_without_and_with_the_hole_e": [1.17, 0.58], "species'_gain_of_bader_electrons_with_the_hole": 0.77, "correction_for_the_hole's_images_already_included_eV": 2.84}}, {"line": "F 1s", "atom": "F2", "which_is": "F in CF2, bonded to C", "atoms_like_it_with_itself": 2, "bond_lengths_ang": {"C": [1.39]}, "height_over_the_clean_face's_outermost_heavy_atom_ang": -0.1, "binding_energy_eV": {"r²SCAN": 690.94, "HSE06": 690.93, "PBEsol": 690.94}, "shifts": [{"from": "free CF2's F bonded to C", "eV": {"r²SCAN": -4.55, "HSE06": -4.53, "PBEsol": -4.59}, "initial-state_part_in_r²SCAN_eV": -2.92, "final-state_part_in_r²SCAN_eV": -1.63}], "in_r²SCAN": {"bader_charge_without_and_with_the_hole_e": [-0.68, 0.05], "species'_gain_of_bader_electrons_with_the_hole": 0.24, "range_of_the_like_atoms'_initial-state_shifts_from_this_one_eV": [0.0, 0.26], "correction_for_the_hole's_images_already_included_eV": 2.91}}, {"line": "Al 2p3/2", "atom": "Al3", "which_is": "surface Al bonded to 3 O, and to C of the species", "atoms_like_it_with_itself": 1, "bond_lengths_ang": {"O": [1.71, 1.8, 1.82], "species C": [2.0]}, "height_over_the_clean_face's_outermost_heavy_atom_ang": -0.8, "binding_energy_eV": {"r²SCAN": 78.8, "HSE06": 78.79, "PBEsol": 78.58}, "shifts": [{"from": "the substrate's own line", "eV": {"r²SCAN": -0.4, "HSE06": -0.36, "PBEsol": -0.35}, "initial-state_part_in_r²SCAN_eV": -0.77, "final-state_part_in_r²SCAN_eV": 0.37}], "in_r²SCAN": {"bader_charge_without_and_with_the_hole_e": [2.43, 2.78], "correction_for_the_hole's_images_already_included_eV": 2.84}}, {"line": "O 1s", "atom": "O4", "which_is": "surface O bonded to 2 Al, and to C of the species", "atoms_like_it_with_itself": 1, "bond_lengths_ang": {"Al": [1.84, 1.88], "species C": [1.37]}, "height_over_the_clean_face's_outermost_heavy_atom_ang": -1.9, "binding_energy_eV": {"r²SCAN": 537.28, "HSE06": 537.3, "PBEsol": 537.35}, "shifts": [{"from": "the substrate's own line", "eV": {"r²SCAN": 1.25, "HSE06": 1.31, "PBEsol": 1.31}, "initial-state_part_in_r²SCAN_eV": 0.76, "final-state_part_in_r²SCAN_eV": 0.49}], "in_r²SCAN": {"bader_charge_without_and_with_the_hole_e": [-1.45, -0.84], "correction_for_the_hole's_images_already_included_eV": 2.74}}, {"line": "O 1s", "atom": "O5", "which_is": "surface O bonded to 3 Al", "atoms_like_it_with_itself": 1, "bond_lengths_ang": {"Al": [1.76, 1.78, 2.07]}, "height_over_the_clean_face's_outermost_heavy_atom_ang": -3.3, "binding_energy_eV": {"r²SCAN": 536.96, "HSE06": 536.92, "PBEsol": 536.95}, "shifts": [{"from": "the substrate's own line", "eV": {"r²SCAN": 0.93, "HSE06": 0.93, "PBEsol": 0.9}, "initial-state_part_in_r²SCAN_eV": 0.91, "final-state_part_in_r²SCAN_eV": 0.02}], "in_r²SCAN": {"bader_charge_without_and_with_the_hole_e": [-1.67, -0.95], "correction_for_the_hole's_images_already_included_eV": 2.58}}, {"line": "Al 2p3/2", "atom": "Al6", "which_is": "surface Al bonded to 5 O", "atoms_like_it_with_itself": 1, "bond_lengths_ang": {"O": [1.76, 1.78, 1.82, 1.88, 2.07]}, "height_over_the_clean_face's_outermost_heavy_atom_ang": -1.9, "binding_energy_eV": {"r²SCAN": 79.7, "HSE06": 79.67, "PBEsol": 79.44}, "shifts": [{"from": "the substrate's own line", "eV": {"r²SCAN": 0.51, "HSE06": 0.51, "PBEsol": 0.51}, "initial-state_part_in_r²SCAN_eV": 0.18, "final-state_part_in_r²SCAN_eV": 0.33}], "in_r²SCAN": {"bader_charge_without_and_with_the_hole_e": [2.5, 2.97], "correction_for_the_hole's_images_already_included_eV": 2.71}}], "agreement_of_the_functionals": {"shifts_whose_sign_they_agree_on": 6, "shifts_whose_sign_they_disagree_on": 0, "their_mean_span": "0.05 eV, or 3% of the shifts' mean size"}, "clean_face's_top_atoms'_binding_energies_in_r²SCAN_eV": ["O bonded to H and 2 Al, 1.3 Å deep: 537.32", "O bonded to H and 2 Al, 2.4 Å deep: 537.54", "Al bonded to 5 O, 1.4 Å deep: 79.40", "Al bonded to 5 O, 3.2 Å deep: 79.84", "O bonded to H and Al, 0.0 Å deep: 536.31", "O bonded to H and Al, 0.5 Å deep: 537.19", "O bonded to H and 3 Al, 2.9 Å deep: 537.35", "Al bonded to 6 O, 2.8 Å deep: 79.67", "O bonded to 3 Al, 2.8 Å deep: 535.97", "O bonded to 3 Al, 2.8 Å deep: 536.76", "Al bonded to 4 O, 3.0 Å deep: 79.31", "O bonded to 2 Al, 2.5 Å deep: 535.84"], "structure": {"about": "In Å, with z along the outward normal. The atoms with lines are numbered, and the rest of the species and the slab's nearest atoms follow.", "cell_ang": [[10.363, 0.0, 0.0], [-0.074, 10.699, 0.0], [0.0, 0.0, 23.0]], "atoms": ["C1 0.00 0.00 0.00", "F2 1.02 0.73 0.59", "Al3 0.46 -1.94 -0.14", "O4 -0.34 0.59 -1.19", "O5 -0.18 -5.55 -2.58", "Al6 -0.68 -4.16 -1.14", "F -1.09 0.23 0.85", "O 1.69 -2.45 0.93", "Al 1.17 -5.26 -3.67", "O -0.12 -5.28 0.11", "Al -1.92 -5.91 -2.78", "O 0.56 -2.97 -1.61", "O -2.35 -4.47 -1.80", "O -1.15 -2.78 0.05", "Al -1.39 2.07 -1.49", "Al 0.60 0.52 -2.80", "H 2.11 -1.84 1.55", "H -0.02 -4.94 1.00", "Al 1.04 3.21 -2.11", "O -0.39 2.23 -3.07", "O -0.12 3.09 -0.71", "H -1.80 -2.73 0.75", "O -1.20 -0.55 -3.35", "O -2.90 1.03 -1.69", "H -0.24 3.96 -0.22", "O 1.92 1.70 -2.10", "O 1.68 -6.98 -3.88", "O 1.70 -0.83 -2.28", "O 2.38 -4.21 -3.07", "O -2.49 -7.23 -1.80", "O 2.34 4.30 -1.41"]}, "run_times": ["the ground state of a slab in VASP, in PBEsol and then r²SCAN and then HSE06, with its answer to a field (114 atoms): 925 s on 16 vCPUs (AMD EPYC).", "a core hole of a slab in VASP, in PBEsol and then r²SCAN and then HSE06, 6 runs (114 atoms): 376 to 515 s each on 16 vCPUs (AMD EPYC, Intel Xeon)."]}